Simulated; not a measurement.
{"formula": "Zr2Ni", "space_group": "I4/mcm", "property": "relaxed structure and ground state", "method": {"name": "B3LYP", "program": "dft", "in_general": "The crystal is relaxed with density functional theory in a plane-wave PAW code, using B3LYP, a hybrid functional that was fitted to molecules, with a fifth of exact exchange, with spin. DFT starts from a learned potential's guess (PET-MAD or PET-OMat) where that lies near the starting structure, and from the starting structure too where the guess goes far. A few collinear magnetic orders are tried wherever a moment survives, and the relaxation keeps the starting symmetry unless such an order lowers it. All this is at 0 K, for perfectly ordered crystals, without zero-point energy, spin–orbit coupling, a Hubbard U or long-range dispersion forces. Here r²SCAN relaxes each crystal first and searches its magnetic orders. B3LYP then relaxes it again on a coarser k-mesh, and its energy is corrected to the usual mesh by the change that r²SCAN shows between the two. In HSE06, where we tested it, that leaves an error of about 2 meV per atom in an insulator, and up to 20 in a metal. Where both functionals give a crystal no moments and a gap of over 0.15 eV, and r²SCAN shows that the coarser mesh displaces its structure, that is corrected in the same way.", "caveats": ["Elemental Ni's magnetic order and energy are in doubt, since its d orbitals have several states. In our tests in HSE06, a ferromagnet of lower symmetry lay 0.05 eV per atom below the cubic one that was compared."]}, "notes": ["B3LYP began from r²SCAN's result, and ran on a coarser k-mesh. Its energy is corrected to the usual mesh by the change that r²SCAN shows between the two, which in a metal leaves it uncertain by 5 to 20 meV per atom.", "Elemental Ni's magnetic order and energy are in doubt, since its d orbitals have several states. In our tests in HSE06, a ferromagnet of lower symmetry lay 0.05 eV per atom below the cubic one that was compared."], "structure": {"cell": {"a": 6.493, "c": 5.349}, "sites": [["Zr", "8h", 0.1643, 0.6643, 0], ["Ni", "4a", 0, 0, 0.25]], "relaxed_in": "B3LYP", "starting_structure": "a measured one from the Crystallography Open Database", "before_relaxation": {"space_group": "I4/mcm", "cell": {"a": 6.487, "c": 5.266}, "sites": [["Zr", "8h", 0.1641, 0.6641, 0], ["Ni", "4a", 0, 0, 0.25]]}}, "values": {"volume_Å3_per_atom": 18.79, "density_g_per_cm3": 7.1, "formation_energy_eV_per_atom": -0.317, "band_gap_eV": 0.0, "magnetic_order": "none"}, "measured": ["Measured at an unlisted temperature: a = 6.487 Å and c = 5.266 Å (Zeitschrift für Physikalische Chemie (Frankfurt Am Main) 163, 219, 1989; COD 1539772). The relaxed volume is 1.8% larger. In the measured cell, the relaxed fractional coordinates put every atom within 0.01 Å of its measured place."], "notes_on_the_results": {"notes": ["Relaxed Zr₂Ni: space group I4/mcm, 6 atoms in the primitive cell, 18.79 Å³ per atom, 7.10 g/cm³", "Neighbours: Zr has 4 Ni at 2.77 Å and 11 Zr at 3.02 to 3.43 Å. Ni has 2 Ni at 2.67 Å and 8 Zr at 2.77 Å.", "Formation energy: −0.317 eV per atom, from hcp Zr (space group P6_3/mmc) and ferromagnetic fcc Ni (space group Fm-3m).", "Magnetism: no moments. No lower state with moments came from a search in r²SCAN, or from a start with high spins in B3LYP.", "r²SCAN had relaxed the crystal to 18.31 Å³ per atom.", "Band gap (B3LYP): none, so it is a metal."]}, "run_times": {"this_calculation": ["r²SCAN single point, 19 runs: from 5 s (6 atoms, 5×5×5 k-mesh) to 3.2 min (6 atoms, 7×7×7 k-mesh, spin-polarised, light settings) on 4 vCPUs, summing to 23 min.", "r²SCAN relaxation (6 atoms, 7×7×7 k-mesh, 6 steps): 63 s on 4 vCPUs (Intel Xeon).", "B3LYP single point, 3 runs (6 atoms, 5×5×5 k-mesh): from 25 s to 1.9 min (spin-polarised) on 16 vCPUs (AMD EPYC), summing to 3.1 min.", "B3LYP relaxation (6 atoms, 5×5×5 k-mesh, 6 steps): 1.7 min on 16 vCPUs (AMD EPYC).", "Together these used 2.9 vCPU-hours."]}}